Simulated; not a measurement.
{"formula": "Zn2SnO4", "space_group": "Cmmm", "property": "point defect", "of": {"defect": "Cl on O's site", "site": ["O", "4g", 0.2533, 0, 0]}, "method": {"name": "r²SCAN supercell at one k-point, searched from several starting structures in PBEsol, relaxed in VASP, given its energies by single points in our DFT code, corrected for its size, and set against HSE06's band edges", "program": "VASP 6.6.1 for the supercells' structures, with our DFT code for their energies, our DFT code for the band edges and the permittivity, and pydefect 0.10.1 for the correction", "known_error": "Twenty donors' levels were 0.15 eV from measured ones on average, but the seven deeper than 0.1 eV were 0.4 off and the worst 1.4; formation energies were 0.5 eV off for Schottky and Frenkel pairs, nearly all in halides, and a like calculation of neutral oxygen vacancies was 0.8 eV off. All those tests but the oxygen vacancies' had VASP's energies for the supercells, and not our DFT code's. The cells weren't relaxed again in our DFT code, which would usually change the energies only slightly."}, "notes": ["Charges from +1 to −1 were calculated, in a supercell of 63 atoms whose images lie 9.5 Å apart. There, at one mean-value k-point, away from Γ, VASP relaxed twelve defect structures with PBEsol, and then, with r²SCAN, the best at each charge that the defect held. A relaxation stops, often at its first step in the second functional, once it is predicted to gain under 4 meV more in the first or 8 meV in the second, and that gain is counted. One that runs out of steps may have up to 50 meV left. The size correction (after Kumagai and Oba) uses a static permittivity of 9 to 41 by axis. Of two sites it is on the one that is lowest at a charge of +1, by 0.03 eV in PBEsol. Its other charges were started only there, and on another site its levels may differ.", "The remaining notes are on the crystal's structure and ground state.", "The gap of an oxide of Zn, Cd, In or tetravalent Sn in r²SCAN is often half the real one."], "caution": "Some of these results are doubtful; see the notes after them.", "structure": {"cell": {"a": 5.701, "b": 8.912, "c": 3.222}, "sites": [["Zn", "4i", 0, 0.163, 0], ["Sn", "2c", 0.5, 0, 0.5], ["O", "4g", 0.2533, 0, 0], ["O", "4j", 0, 0.2759, 0.5]], "relaxed_in": "r²SCAN", "starting_structure": "a guess, made by putting other elements into another crystal's structure, and relaxing or resizing it with learned potentials"}, "values": {"host_band_gap_eV": 2.48, "stable_charges": [1, 0], "further_charges_may_be_stable": true, "transition_levels": [{"charges": "+1/0", "above_valence_band_eV": 2.47, "below_conduction_band_eV": 0.01, "kind": "shallow donor"}], "formation_energy_with_fermi_level_at_valence_band_top_eV": {"+1": -0.98, "0": 1.5}, "formation_energy_with_fermi_level_in_mid_gap_eV": 0.27, "growth_for_these_energies": {"favours_the_defect": "most", "chemical_potentials_from_elements_at_0_K_eV": {"Cl": -1.84, "O": -2.8}, "in_equilibrium_with": ["the phases into which the crystal would decompose, in its place", "elemental Sn", "solid SnO₂ from the Materials Project", "solid ZnO from the Materials Project", "solid ZnCl₂ from the Materials Project"]}}, "ground_state": {"method": "r²SCAN", "program": "our DFT code", "energy_above_hull_meV_per_atom": 51, "magnetic_order": "none"}, "notes_on_the_results": {"notes": ["Aligned by the mean electrostatic potential, HSE06's valence-band top lies 0.89 eV below r²SCAN's, and its conduction-band bottom 0.27 eV above r²SCAN's, whose gap is 1.33 eV with the supercell's settings. These values leave out spin–orbit coupling, which hardly changes the ground state's gap. Unless it is said below, a deep level stays put while those edges move, so its depth changes by that edge's shift.", "The formation energies and levels are from single points in our DFT code with r²SCAN, at the same k-point, on the structures that VASP relaxed: the perfect cell's and the defect's at a charge of +1. The elements' energies are our DFT code's too, as the chemical potentials are. The structures, the spins, the orbitals that decide which states count and the band masses are VASP's. So are r²SCAN's own gap and band edges above. Any other structure's energy is VASP's, plus the two codes' difference at the nearest of those charges.", "The level (+1/0) is shallow: no deeper state of its electron was found by a search that began in PBEsol, and a hydrogen-like model with a calculated band mass of 0.21 free-electron masses binds it by roughly 0.012 eV.", "At a charge of +1, it has 2 Zn at 2.50 Å, 2 Sn at 2.50 to 2.53 Å and 1 O at 2.78 Å, where O had 2 Zn at 2.05 Å, 2 Sn at 2.14 Å and 1 O at 2.89 Å, and lies 0.3 Å off the site, and 2 Zn atoms have moved 0.7 Å away from the defect's site.", "These energies put the crystal 51 meV per atom above its competing phases of other formulas, so it is taken as level with them, which narrows the chemical potentials' range or fixes them.", "At a charge of −1 the extra electrons spread widely from each of the search's usual starting structures that settled in PBEsol, whose conduction band lies too low. So four distorted starting structures were relaxed again at a k-point where that band lies 1.27 eV higher. The lowest structure that kept those electrons localised was relaxed in r²SCAN at the usual k-point, but gave no such state there. A DX centre isn't ruled out.", "Cl₂ and O₂ are taken as no richer than at 1000 K and 1 bar, and all else is at 0 K. With the Fermi level less than 0.98 eV above the valence-band top its energy is below zero, so it would form until it had pushed the Fermi level back. No growth is in equilibrium with so unstable a crystal. Its own atoms' chemical potentials are on average 0.05 eV higher than those that are used, and one element's may be many times that, which would shift the formation energies, but not the levels. The supercell's shape and volume were held, and the strain around this Cl reaches its images, so the formation energies may be too high or too low.", "Only the nearest neighbours are listed, so longer bonds may be left out. HSE06 often makes so wide a gap too narrow, by a few tenths of an eV or, in the widest, by over 2 eV, so levels may lie further from one edge or both than is given, and one just inside the true gap may be missed. The edges' error also passes into the formation energies of charged states, and of those with a shallow or localised carrier.", "The remaining notes are on the crystal's structure and ground state.", "Another structure of this formula, one from the Materials Project in space group Imma, lies 32 meV per atom below the crystal."]}, "run_times": {"this_property": ["Our DFT code, r²SCAN single point (7 atoms, 120 k-points): 4 s on 4 vCPUs (AMD EPYC).", "Our DFT code, HSE06 single point with band energies (7 atoms, 225 k-points, bands at 3 k-points): 39 s on 16 vCPUs (AMD EPYC).", "Our DFT code, r²SCAN single point with band energies (7 atoms, 250 k-points, bands at 4 k-points): 6 s on 4 vCPUs (AMD EPYC).", "Our DFT code, r²SCAN DFPT Γ-point phonons, permittivity and Born charges with their ground state (7 atoms, 288 k-points, further k-points of its own for the field's response): 37 s on 16 vCPUs (AMD EPYC).", "pydefect, finite-size charge corrections, 12 runs: 2 to 3 s each on 4 vCPUs (AMD EPYC), summing to 29 s.", "Our DFT code, r²SCAN single point, 2 runs (63 atoms, 1 k-point): 12 s and 27 s (charged cell) on 4 vCPUs (Intel Xeon).", "Its runs, timed or not, include those on the perfect crystal, and any on an element, but not those behind its hull of competing phases."]}}